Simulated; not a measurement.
{"formula": "Ba4InO", "space_group": "Cmcm", "property": "surface energy and work function", "of": {"face": "(1 0 0)", "termination": "Ba4InO, with Ba4InO at 2.79 Å beneath it as cut"}, "method": {"name": "r²SCAN+rVV10 on a slab", "program": "dft", "known_error": "In our r²SCAN tests on four faces of Fe and Ni, work functions were 0.25 to 1.0 eV too low, and Fe's mean surface energy matched measurement; other magnets' are untested."}, "notes": ["The slab was started in the crystal's magnetic order, and no other was tried at the face.", "The surface stress is rough: in our test on one face of a metal, it went from 0.8 to 1.9 N/m with the mesh and the thickness.", "Layers, chains or molecules can stay where the learned potential left them, with forces under the limit, so the outer atoms' moves are unsure.", "The cut breaks 10.2 Ba–In (3.74 to 4.01 Å) and 2.5 Ba–O (2.80 Å) bonds per nm², for the two new faces together.", "The slab is bare and stoichiometric. A learned potential (PET-OMat) chose its cut and starting positions, from which r²SCAN+rVV10 relaxed it, with its middle held. A reconstruction may have been missed, and no other thickness was tried.", "The remaining notes are on the crystal's structure and ground state.", "r²SCAN+rVV10 can give a metal moments that are too large, or that the real one lacks, and can choose the wrong order."], "caution": "Some of these results are doubtful; see the notes after them.", "structure": {"cell": {"a": 5.581, "b": 20.223, "c": 7.759}, "sites": [["Ba", "4a", 0, 0, 0], ["Ba", "4c", 0, 0.4165, 0.25], ["Ba", "8f", 0, 0.1831, 0.0014], ["In", "4c", 0, 0.605, 0.25], ["O", "4c", 0, 0.9062, 0.25]], "relaxed_in": "r²SCAN+rVV10", "starting_structure": "a calculated one from the Alexandria database", "slab": {"atoms": 48, "thickness_A": 11.2, "surface_cell": {"a": 7.76, "b": 20.22, "gamma": 90.0}}}, "values": {"surface_energy_J_per_m2": 0.53, "work_function_eV": 2.45, "tensile_surface_stress_averaged_over_directions_N_per_m": 0.6, "outer_atoms_move_out_from_slab_middle_A": {"Ba": {"least": 0.04, "greatest": 0.15}, "O": -0.16, "In": -0.35}}, "ground_state": {"method": "r²SCAN+rVV10", "program": "dft", "energy_above_hull_meV_per_atom": 27, "magnetic_order": "ferromagnetic", "kind_of_order_is_decided_in_this_method": false}, "notes_on_the_results": {"notes": ["Relaxed in a learned potential, the crystal itself gains a little by distorting, which may have lowered this surface energy by up to 0.02 J/m².", "The remaining notes are on the crystal's structure and ground state.", "The magnetic order is undecided, since a rougher run with opposed spins, which are slight within the atomic spheres, ended near or below parallel spins and wasn't followed up."]}, "run_times": {"this_property": ["The learned potential PET-OMat, first guess at the structure, which DFT may not use (12 atoms): 7 s on 4 vCPUs (Intel Xeon).", "The learned potential PET-OMat, screening and relaxations of candidate slabs, 3 runs (at most 96 atoms): from 77 s (1 face) to 11 min (15 faces) on 16 vCPUs, summing to 15 min.", "r²SCAN+rVV10 relaxation in a fixed cell, 4 runs (spin-polarised, cell with vacuum): from 85 s (24 atoms, 35 k-points, 5 steps) to 9.4 min (48 atoms, 16 k-points, 11 steps) on 16 vCPUs (AMD EPYC), summing to 16 min.", "r²SCAN+rVV10 single point, 7 runs (spin-polarised): from 78 s (12 atoms, 490 k-points) to 5.0 min (48 atoms, 30 k-points, cell with vacuum) on 16 vCPUs (AMD EPYC), summing to 19 min.", "Together these used 13 vCPU-hours.", "These runs were for 4 cuts of its faces together."]}}